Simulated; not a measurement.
{"formula": "Y3Sc4Rh4", "space_group": "Immm", "property": "orbital make-up of the electronic states", "method": {"name": "r²SCAN, with Löwdin's projections of the states", "program": "our DFT code", "known_error": "In our tests on 61 crystals, our DFT code and VASP agreed within 0.05 eV on a centre and 1 point on a share nine times in ten, but another choice of orbitals often changes a share by 10 to 60% of itself, and typically moves a centre by 0.1 eV, or by 0.3 for an early metal's d and 0.7 for a metal's p."}, "notes": ["Our DFT code projects the states on free atoms' orbitals, made orthogonal by Löwdin's method, and our own script averages over energy, so counts and shares are approximate.", "A shell's centre is the mean energy of the middle 80% of its filled states, over all its element's atoms, and its marks are the means around their 10% and 90% points. Its count includes its share of the bonds, so a formally empty shell has one too.", "Energies are from the Fermi level, and states are counted down to −12 eV, or −17 for Y 4d and Sc 3d. A shell may have gaps between its marks, so its centre is a mean and needn't be a level. Weight in a distant band can pull a mark far out, and the centre too.", "Densities of states are of both spins, and are converged to about 5%, except beside narrow peaks and in dips. Those at the Fermi level are averaged over about 0.1 eV, so beside a steep edge they take in its tail.", "The rest of the states lies in shells that aren't named, such as most elements' outer s, or in no orbital, as between the atoms. Most metals' empty p shells aren't projected on, so their neighbours' counts and shares take in part of that weight.", "The d shells of Y and Sc are wide enough to take in part of the neighbours' states, so their weight in the filled states and at the Fermi level can be too high."], "structure": {"cell": {"a": 3.78, "b": 8.432, "c": 14.773}, "sites": [["Y", "2a", 0, 0, 0], ["Y", "4j", 0.5, 0, 0.3915], ["Sc", "8l", 0, 0.3116, 0.3332], ["Rh", "4h", 0, 0.2057, 0.5], ["Rh", "4i", 0, 0, 0.233]], "relaxed_in": "r²SCAN", "starting_structure": "a calculated one from the Alexandria database"}, "values": {"filled_shells": {"Y 4d": {"electrons_per_atom": 2.0, "centre_eV": -2.24, "lower_mark_eV": -3.6, "upper_mark_eV": -0.4}, "Sc 3d": {"electrons_per_atom": 1.8, "centre_eV": -2.08, "lower_mark_eV": -3.5, "upper_mark_eV": -0.3}, "Rh 4d": {"electrons_per_atom": 8.5, "centre_eV": -2.77, "lower_mark_eV": -3.5, "upper_mark_eV": -1.9}}, "states_at_the_fermi_level_per_eV_per_atom": 0.67, "mean_states_per_eV_per_atom_in_ranges_from_the_fermi_level": {"−1.5 to 0 eV": 0.52, "−0.3 to 0 eV": 0.52, "0 to 0.3 eV": 0.79, "0 to 1.5 eV": 1.21}, "shares_at_the_fermi_level_percent": {"Sc 3d": 42, "Y 4d": 25, "Rh 4d": 10, "the rest": 23}, "states_at_the_fermi_level_per_eV_per_atom_of_its_element": {"Y 4d": 0.6, "Sc 3d": 0.78, "Rh 4d": 0.19}}, "ground_state": {"method": "r²SCAN", "program": "our DFT code", "energy_above_hull_meV_per_atom": 73, "magnetic_order": "none"}, "notes_on_the_results": {"notes": ["Within 1.5 eV of the Fermi level the density of states, per eV and atom and averaged over about 0.1 eV, is highest (1.62) at +1.00 eV. Within 1.5 eV of the Fermi level it is lowest (0.31) at the lower end of that range."]}, "run_times": {"this_property": ["Our DFT code, r²SCAN single point with density of states (11 atoms, 10×10×10 k-mesh, 18×18×18 k-mesh for the density of states): 1.9 min on 16 vCPUs (AMD EPYC)."]}}